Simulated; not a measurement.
{"film": "organosilicate glass (SiCOH) with one methyl group to three Si", "guest": "Bi", "charge": "0", "method": "Plane-wave PAW DFT in our DFT code, at Γ, in fixed periodic cells with one added atom of the guest. Many starts were proposed by a learned potential, and r²SCAN found every structure here, with a cutoff of 330 eV, coarse grids and a held total spin. Energies are single points at those structures, with a free spin and the program's search for lower electronic states, in r²SCAN, r²SCAN+rVV10 and PBEsol at 570 eV, and in HSE06 and DD-PBE0 at 510 eV. (The cutoffs are smooth, and the program's warnings quote their upper ends, 10% higher.) Another method may prefer another site, spin or path than r²SCAN's. DD-PBE0 is PBE0 with 1/ε∞ of exact exchange, here 0.48. A full shell with a wide gap was tested for a magnetic state only in r²SCAN. There is no spin–orbit coupling, and no thermal or zero-point term. A cell's highest filled and lowest empty Kohn–Sham levels are given where they lie at the guest, shifted for its images, which can put them outside the gap.", "cells": "The film is modelled by 5 periodic cells, with no surface, which were chosen from 12 for a low energy and a wide gap. Each was built from chosen groups, with no dangling bond, by Wooten, Winer and Weaire's bond switching on our own rough springs, at a chosen 1.72 g/cm³, so its chemistry is assumed, and a deposited film has more defects. The learned potential PET-MAD-S 1.6 then relaxed each, with or without a brief anneal, and kept whichever of 60 or more local disturbances lowered it, and r²SCAN+rVV10 relaxed it to zero stress. This record uses 3 of them.", "check_against_measurements": "This film and charge haven't been checked. In the method's main check, which it missed, singly charged ions' barriers in SiO₂ and As₂Se₃ were about a quarter too low. Six looser comparisons were from 56% too low to 31% too high, and four disputed or doubtful measurements were missed by factors of 2 to 9.", "known_errors": "Cells' barriers scatter by a median 21% of their mean. A missed chain leaves a barrier too high, and a missed site too low. Searched twice as hard from another seed, 11 barriers under 2.8 eV moved by a mean of 7% (37% at worst). Higher ones are usually too high: 11 moved by a mean of 12% (39% at worst), mostly downwards. The RPA, at r²SCAN's structures, differed from 113 full shells' barriers by a mean of 4%, and VASP's r²SCAN from 14 barriers by 1%. In cells four times as large, 9 barriers at charge +1 moved by a mean of 1.4%, and 3 other saddles weren't found again. Real films have rarer and deeper traps, and other defects, than a few small cells do.", "film_alone": {"atoms_in_a_cell": {"Si": 30, "C": 10, "O": 55, "H": 30}, "density_g_per_cm3": 1.79, "r²SCAN_permittivity_at_Γ_as_a_median_of_three_cells": {"static": 3.27, "optical": 2.07}, "gap_at_Γ_eV": {"r²SCAN": 6.36, "r²SCAN+rVV10": 6.22, "PBEsol": 5.68, "HSE06": 7.25, "DD-PBE0": 10.12}}, "definitions": "A cell's barrier is the highest top on the lowest chain of hops found that takes the guest from its lowest site to a site at least 10 Å away, and counts from the lowest site. The search, in r²SCAN, pulled the guest from the low sites in many directions, ran elastic bands between some of them, converged the saddles that mattered, and relaxed to both sides of each. The other methods were run only at the first site and r²SCAN's one or two highest tops, so they can miss their own highest. It's that atom's own barrier, with no field and no other defect. The charge is the whole cell's, and the barrier has no correction for its images. The film's strain energy is that of its atoms as they stand, with the guest taken away, over the untouched film. Its lasting change compares the last site with the first, each emptied and relaxed. Two of the film's atoms count as bonded up to 0.33 Å over their covalent radii's sum, unless both are Si, Ge, B or P and they share two or more N, O or C neighbours. A bond is listed as broken or made only if their distance also changes by over 0.5 Å, and a metal's contacts with metals, Si or Ge aren't listed.", "this_charge's_mean_energy_over_the_stablest_at_mid-gap_eV": {"r²SCAN": 0.0, "HSE06": 0.0}, "mean_barrier_eV": {"r²SCAN": 1.81, "r²SCAN+rVV10": 1.78, "PBEsol": 1.58, "HSE06": 1.85, "DD-PBE0": 1.88}, "methods_spread_percent_of_r²SCAN's": 17, "methods_agree_on_the_cells'_order": true, "rates": {"about": "log₁₀ of the rate a second of such a move, from each method's mean barrier, with an assumed prefactor of 10¹³ a second, no field, and the film and the charge unchanged. An error of 0.2 eV is 1.5 powers of ten at 400 °C.", "100 °C": {"r²SCAN": -11.4, "r²SCAN+rVV10": -11.0, "PBEsol": -8.3, "HSE06": -12.0, "DD-PBE0": -12.4, "r²SCAN's_slowest_and_fastest_cells": [-13.1, -8.3]}, "400 °C": {"r²SCAN": -0.6, "r²SCAN+rVV10": -0.3, "PBEsol": 1.2, "HSE06": -0.9, "DD-PBE0": -1.1, "r²SCAN's_slowest_and_fastest_cells": [-1.4, 1.2]}}, "by_cell": {"cell 1": {"search": "3 paths that a learned potential proposed, 120 pulls (4 of them drawing together atoms of the film that had lost a bond) and 10 bands met 73 sites and 15 converged saddles, in 8,065 force calls, of which the last 3,818 gained little or nothing.", "barrier_eV": {"r²SCAN": 1.93, "r²SCAN+rVV10": 1.91, "PBEsol": 1.74, "HSE06": 1.95, "DD-PBE0": 1.98}, "r²SCAN": {"lowest_site": {"film's_bonds_changed": {"broken": {"Si–C": 1}}, "neighbours_Å": "C 2.28, Si 2.65", "guest's_Bader_charge_e": 0.4, "cell's_moment_μB": 1.0, "guest's_Hirshfeld_moment_μB": 0.83, "highest_filled_level": {"over_the_film's_valence_edge_eV": 2.54, "share_on_the_guest": 0.71}, "lowest_empty_level": {"over_the_film's_valence_edge_eV": 4.29, "share_on_the_guest": 0.65}, "film's_strain_energy_eV": 4.23, "atoms_within_3.6_Å_of_the_guest_xyz": "C -1.73 -1.48 0.10; Si -1.16 1.04 -2.14; H -2.61 -0.94 0.41; H -1.49 -2.24 0.85; H -1.88 -1.94 -0.87; H 1.23 2.61 -0.41; H 3.14 0.34 0.34; H 0.35 -0.17 3.36; H 0.58 -1.85 2.84; O -0.99 -0.09 -3.30; O -2.76 1.26 -1.92"}, "highest_top": {"distance_from_the_lowest_site_Å": 1.6, "film's_bonds_changed_since_then": {"made": {"Si–C": 1}}, "neighbours_Å": "C 2.57, Si 2.67", "guest's_Bader_charge_e": 0.19, "cell's_moment_μB": 1.0, "guest's_Hirshfeld_moment_μB": 0.81, "highest_filled_level": {"over_the_film's_valence_edge_eV": 2.96, "share_on_the_guest": 0.5}, "lowest_empty_level": {"over_the_film's_valence_edge_eV": 4.33, "share_on_the_guest": 0.58}, "film's_strain_energy_eV": 1.87, "atoms_within_3.6_Å_of_the_guest_xyz": "H -1.63 0.15 1.93; C -2.26 0.51 1.12; Si -2.21 1.21 -0.91; H 2.14 0.81 1.54; H 2.37 1.21 -1.06; H -0.13 2.76 0.78; O -2.29 0.01 -1.99; H 2.91 -0.46 -1.42; H -3.10 -0.18 1.03; H -2.58 1.50 1.45; C 2.85 0.57 -1.80; O -1.68 2.64 -1.55; H 2.24 0.57 -2.70"}, "hops": [{"top_eV": 1.93, "neighbours_at_the_top_Å": "C 2.57, Si 2.67", "next_site_eV": 0.02, "neighbours_there_Å": "none (the nearest is H at 3.02)", "guest_moves_Å": 3.6, "film's_largest_move_Å": 3.5}, {"top_eV": 1.48, "neighbours_at_the_top_Å": "O 2.57", "next_site_eV": 0.02, "neighbours_there_Å": "none (the nearest is H at 3.02)", "guest_moves_Å": 11.9, "film's_largest_move_Å": 0.0, "lesser_sites_passed": 1}], "film's_bonds_changed_at_the_end": {"made": {"Si–C": 1}}, "lasting_change_in_the_film_eV": 0.0}}, "cell 2": {"search": "4 paths that a learned potential proposed, 117 pulls (4 of them drawing together atoms of the film that had lost a bond) and 13 bands met 79 sites and 13 converged saddles, in 7,350 force calls, of which the last 3,628 gained little or nothing.", "barrier_eV": {"r²SCAN": 1.93, "r²SCAN+rVV10": 1.92, "PBEsol": 1.75, "HSE06": 1.91, "DD-PBE0": 1.94}, "r²SCAN": {"lowest_site": {"film's_bonds_changed": {"broken": {"Si–C": 1}}, "neighbours_Å": "C 2.28, Si 2.66", "guest's_Bader_charge_e": 0.4, "cell's_moment_μB": 1.0, "guest's_Hirshfeld_moment_μB": 0.84, "highest_filled_level": {"over_the_film's_valence_edge_eV": 2.69, "share_on_the_guest": 0.74}, "lowest_empty_level": {"over_the_film's_valence_edge_eV": 4.46, "share_on_the_guest": 0.69}, "film's_strain_energy_eV": 4.28, "atoms_within_3.6_Å_of_the_guest_xyz": "C -1.46 -1.71 0.39; Si -0.11 0.88 2.51; H -1.60 -2.25 -0.54; H -1.03 -2.38 1.14; H -2.41 -1.31 0.74; O 1.29 1.69 2.77; O -0.26 -0.36 3.56"}, "highest_top": {"distance_from_the_lowest_site_Å": 2.3, "film's_bonds_changed_since_then": {"made": {"Si–C": 1}}, "neighbours_Å": "Si 2.75", "guest's_Bader_charge_e": 0.13, "cell's_moment_μB": 1.0, "guest's_Hirshfeld_moment_μB": 0.88, "highest_filled_level": {"over_the_film's_valence_edge_eV": 3.27, "share_on_the_guest": 0.52}, "lowest_empty_level": {"over_the_film's_valence_edge_eV": 4.34, "share_on_the_guest": 0.7}, "film's_strain_energy_eV": 1.67, "atoms_within_3.6_Å_of_the_guest_xyz": "H 2.30 -0.40 -0.89; C 2.55 0.26 -0.05; Si 1.83 1.03 1.77; H -0.94 0.03 -2.99; H 2.99 1.16 -0.47; O 0.93 2.35 2.09; H 3.27 -0.31 0.54; H -0.82 -2.03 2.55; O 1.78 -0.16 2.90; H -1.37 -0.48 3.18"}, "hops": [{"top_eV": 1.93, "neighbours_at_the_top_Å": "Si 2.75", "next_site_eV": 0.17, "neighbours_there_Å": "none (the nearest is H at 2.87)", "guest_moves_Å": 3.8, "film's_largest_move_Å": 3.7, "lesser_sites_passed": 2}, {"top_eV": 1.79, "neighbours_at_the_top_Å": "H 1.85", "next_site_eV": 0.09, "neighbours_there_Å": "H 1.81, C 2.28", "guest_moves_Å": 3.3, "film's_largest_move_Å": 3.4}, {"top_eV": 0.38, "neighbours_at_the_top_Å": "H 1.78, C 2.30", "next_site_eV": 0.16, "neighbours_there_Å": "H 1.81, C 2.29", "guest_moves_Å": 2.3, "film's_largest_move_Å": 1.2}, {"top_eV": 1.79, "neighbours_at_the_top_Å": "H 1.85", "next_site_eV": 0.17, "neighbours_there_Å": "none (the nearest is H at 2.83)", "guest_moves_Å": 1.1, "film's_largest_move_Å": 2.3, "lesser_sites_passed": 1}, {"top_eV": 1.67, "neighbours_at_the_top_Å": "O 2.47", "next_site_eV": 0.08, "neighbours_there_Å": "none (the nearest is H at 2.88)", "guest_moves_Å": 5.3, "film's_largest_move_Å": 1.9, "lesser_sites_passed": 4}, {"top_eV": 0.61, "neighbours_at_the_top_Å": "none (the nearest is H at 2.72)", "next_site_eV": 0.33, "neighbours_there_Å": "none (the nearest is H at 3.01)", "guest_moves_Å": 3.6, "film's_largest_move_Å": 1.2, "lesser_sites_passed": 1}], "film's_bonds_changed_at_the_end": {"made": {"Si–C": 1}}, "lasting_change_in_the_film_eV": 0.0}}, "cell 3": {"search": "77 pulls and 4 bands met 33 sites and 7 converged saddles, in 4,602 force calls, of which the last 3,643 gained little or nothing.", "barrier_eV": {"r²SCAN": 1.58, "r²SCAN+rVV10": 1.51, "PBEsol": 1.24, "HSE06": 1.68, "DD-PBE0": 1.71}, "r²SCAN": {"lowest_site": {"film's_bonds_changed": "none", "neighbours_Å": "none (the nearest is H at 3.34)", "guest's_Bader_charge_e": 0.09, "cell's_moment_μB": 3.0, "guest's_Hirshfeld_moment_μB": 2.63, "highest_filled_level": {"over_the_film's_valence_edge_eV": 2.84, "share_on_the_guest": 0.79}, "lowest_empty_level": {"over_the_film's_valence_edge_eV": 5.1, "share_on_the_guest": 0.73}, "film's_strain_energy_eV": 0.01, "atoms_within_3.6_Å_of_the_guest_xyz": "H -0.66 1.75 -2.77; O 3.32 -0.99 -0.67; O -2.19 1.52 2.32"}, "highest_top": {"distance_from_the_lowest_site_Å": 5.2, "film's_bonds_changed_since_then": "none", "neighbours_Å": "none (the nearest is O at 2.92)", "guest's_Bader_charge_e": 0.16, "cell's_moment_μB": 3.0, "guest's_Hirshfeld_moment_μB": 2.24, "highest_filled_level": {"over_the_film's_valence_edge_eV": 3.41, "share_on_the_guest": 0.59}, "lowest_empty_level": {"over_the_film's_valence_edge_eV": 5.15, "share_on_the_guest": 0.62}, "film's_strain_energy_eV": 0.91, "atoms_within_3.6_Å_of_the_guest_xyz": "O 0.07 2.65 -1.24; H -2.25 -1.95 0.15; H -1.73 -1.63 1.80; H 2.10 -0.74 -2.10; H 1.87 1.95 1.60; C -1.79 -2.40 1.03; Si -0.13 -3.17 0.71; O 1.05 -2.59 1.71; O 0.37 -3.21 -0.84; H -2.73 -0.91 -1.71; O 3.29 0.39 0.62; H -2.60 0.96 2.01; Si 1.46 3.12 -0.52; C 1.47 2.93 1.32; H 0.48 3.03 1.76"}, "hops": [{"top_eV": 1.58, "neighbours_at_the_top_Å": "none (the nearest is O at 2.92)", "next_site_eV": 0.0, "neighbours_there_Å": "none (the nearest is H at 3.34)", "guest_moves_Å": 11.7, "film's_largest_move_Å": 1.9}], "film's_bonds_changed_at_the_end": "none", "lasting_change_in_the_film_eV": 0.0}}}, "doubts": ["Some of these results are doubtful; see the notes after them."], "notes_on_the_results": {"doubts": ["In the single step over the highest top in cell 3, one of the film's atoms moves 1.9 Å, and the guest only 0.0 Å. That may be what frees the guest, or a lower chain may avoid it."]}, "run_times": ["further relaxations at one charge, in r²SCAN at the searches' cutoff, in our DFT code, 3 runs (126 atoms): 146 to 187 s each on one H100.", "a stretch of the search for hops, in r²SCAN at the searches' cutoff, in our DFT code, 5 runs (126 atoms): 711 to 1,233 s each on one H100.", "searches for saddles and their ends with a learned potential, and not DFT, 4 runs (126 atoms): 346 to 514 s each on one shared H100.", "saddles from proposed paths, in r²SCAN at the searches' cutoff, in our DFT code, 2 runs (126 atoms): 181 to 309 s each on one H100.", "single points in r²SCAN, with the search for lower states, in our DFT code, 7 runs (125 to 126 atoms): 116 to 1,333 s each on 8 vCPUs (AMD EPYC 9755).", "single points in r²SCAN, then r²SCAN+rVV10, then PBEsol, with the search for lower states, in our DFT code, 7 runs (126 atoms): 214 to 456 s each on 8 vCPUs (AMD EPYC 9755).", "single points in HSE06, then DD-PBE0, with the search for lower states, in our DFT code, 7 runs (126 atoms): 23 to 71 s each on one H100.", "relaxations of the film with the guest taken out, in r²SCAN at the searches' cutoff, in our DFT code, 3 runs (125 atoms): 101 to 424 s each on 4 vCPUs (AMD EPYC 9755)."]}